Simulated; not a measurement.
{"formula": "Ca6AsP2Cl3", "space_group": "C2/m", "property": "effective masses", "method": {"name": "r²SCAN+rVV10 without spin–orbit coupling or phonons, as the bare bands' conductivity masses, averaged over each edge's carriers at 300 K", "program": "The DFT code and BoltzTraP2 26.3.1", "known_error": "In our tests against HSE06 with spin–orbit coupling, r²SCAN's mean masses were 8% off for the electrons of 12 semiconductors and 13% off for the holes of nine, which were mostly too light."}, "notes": ["A carrier's mass is the harmonic mean over directions.", "The distance to the next band is the least at one k-point, among the states within 0.1 eV of the edge.", "Coordinates of k are in the reciprocal axes of the conventional cell.", "The remaining notes are on the crystal's structure and ground state.", "The gap in r²SCAN+rVV10 is typically 20 to 30% too narrow, by our tests."], "values": {"electron_mass_mₑ": 0.48, "electron_masses_by_direction_mₑ": {"at 3° from a": 0.47, "along b": 0.48, "at 3° from the normal to the ab plane": 0.5}, "electron_density_of_states_mass_mₑ": 1.2, "effective_density_of_conduction_states_at_300_K_per_cm3": 3.2e+19, "conduction_bottom_at": "zone-boundary point k = (0.5, 0.5, −0.5)", "distance_to_the_next_conduction_band_eV": 0.51, "hole_mass_mₑ": 2.0, "hole_masses_by_direction_mₑ": {"along a": 1.6, "along b": 1.6, "normal to the ab plane": 3.5}, "hole_density_of_states_mass_mₑ": 2.8, "effective_density_of_valence_states_at_300_K_per_cm3": 1.2e+20, "valence_top_at": "Γ", "distance_to_the_next_valence_band_eV": 0.0}, "structure": {"cell": {"a": 7.259, "b": 12.578, "c": 7.102, "beta": 109.9}, "sites": [["Ca", "4i", 0.266, 0, 0.7818], ["Ca", "8j", 0.2417, 0.1693, 0.2177], ["As", "2a", 0, 0, 0], ["P", "4g", 0, 0.3335, 0], ["Cl", "2d", 0, 0.5, 0.5], ["Cl", "4h", 0, 0.1687, 0.5]], "relaxed_in": "r²SCAN+rVV10", "starting_structure": "a calculated one from the Alexandria database"}, "ground_state": {"method": "r²SCAN+rVV10", "program": "dft", "energy_above_hull_meV_per_atom": 23, "magnetic_order": "none"}, "notes_on_the_results": {"notes": ["Two bands meet at the valence top, to within 5 meV."]}, "run_times": {"this_property": ["r²SCAN+rVV10 single point with band energies, 6 runs (12 atoms, 36 k-points): from 9 s to 44 s (both of those: bands at 320 k-points) on 16 vCPUs, summing to 1.9 min.", "BoltzTraP2, band interpolation and Boltzmann transport (12 atoms, 6 bands, 707 irreducible k-points): 29 s on 4 vCPUs (AMD EPYC).", "Together these used 32 vCPU-minutes."]}}